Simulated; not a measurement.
{"formula": "Sc3MnGa2", "space_group": "Cmmm", "property": "orbital make-up of the electronic states", "method": {"name": "r²SCAN, with Löwdin's projections of the states", "program": "our DFT code", "known_error": "In our tests on 61 crystals, our DFT code and VASP agreed within 0.05 eV on a centre and 1 point on a share nine times in ten, but another choice of orbitals often changes a share by 10 to 60% of itself, and typically moves a centre by 0.1 eV, or by 0.3 for an early metal's d and 0.7 for a metal's p."}, "notes": ["Our DFT code projects the states on free atoms' orbitals, made orthogonal by Löwdin's method, and our own script averages over energy, so counts and shares are approximate.", "A shell's centre is the mean energy of the middle 80% of its filled states, over all its element's atoms, and its marks are the means around their 10% and 90% points. Its count includes its share of the bonds, so a formally empty shell has one too.", "Energies are from the Fermi level, and states are counted down to −12 eV, or −17 for Sc 3d, Ga 4s and Ga 4p. A shell may have gaps between its marks, so its centre is a mean and needn't be a level. Weight in a distant band can pull a mark far out, and the centre too.", "Densities of states are of both spins, and are converged to about 5%, except beside narrow peaks and in dips. Those at the Fermi level are averaged over about 0.1 eV, so beside a steep edge they take in its tail.", "The rest of the states lies in shells that aren't named, such as most elements' outer s, or in no orbital, as between the atoms. Most metals' empty p shells aren't projected on, so their neighbours' counts and shares take in part of that weight.", "The d shell of Sc is wide enough to take in part of the neighbours' states, so its weight in the filled states and at the Fermi level can be too high.", "The remaining notes are on the crystal's structure and ground state.", "r²SCAN can give a metal moments that are too large, or that the real one lacks, and can choose the wrong order."], "structure": {"cell": {"a": 4.703, "b": 14.221, "c": 3.395}, "sites": [["Sc", "2a", 0, 0, 0], ["Sc", "4i", 0, 0.3293, 0], ["Mn", "2c", 0.5, 0, 0.5], ["Ga", "4j", 0, 0.1585, 0.5]], "relaxed_in": "r²SCAN", "starting_structure": "a calculated one from the Alexandria database"}, "values": {"filled_shells": {"Sc 3d": {"electrons_per_atom": 1.9, "centre_eV": -1.68, "lower_mark_eV": -4.8, "upper_mark_eV": -0.2}, "Mn 3d": {"electrons_per_atom": 5.5, "centre_eV": -3.16, "lower_mark_eV": -3.7, "upper_mark_eV": -1.1}, "Ga 4s": {"electrons_per_atom": 1.3, "centre_eV": -6.57, "lower_mark_eV": -8.1, "upper_mark_eV": -3.6}, "Ga 4p": {"electrons_per_atom": 2.6, "centre_eV": -2.32, "lower_mark_eV": -5.2, "upper_mark_eV": -0.7}}, "states_at_the_fermi_level_per_eV_per_atom": 0.72, "mean_states_per_eV_per_atom_in_ranges_from_the_fermi_level": {"−1.5 to 0 eV": 0.65, "−0.3 to 0 eV": 0.73, "0 to 0.3 eV": 0.75, "0 to 1.5 eV": 0.88}, "shares_at_the_fermi_level_percent": {"Sc 3d": 57, "Mn 3d": 21, "Ga 4p": 13, "Ga 4s": 1, "the rest": 9}, "states_at_the_fermi_level_per_eV_per_atom_of_its_element": {"Sc 3d": 0.83, "Mn 3d": 0.89, "Ga 4s": 0.017, "Ga 4p": 0.27}}, "ground_state": {"method": "r²SCAN", "program": "our DFT code", "energy_above_hull_meV_per_atom": 66, "magnetic_order": "ferromagnetic"}, "notes_on_the_results": {"notes": ["Within 1.5 eV of the Fermi level the density of states, per eV and atom and averaged over about 0.1 eV, is highest (1.12) at the upper end of that range. Within 1.5 eV of the Fermi level it is lowest (0.47) at −0.80 eV."]}, "run_times": {"this_property": ["Our DFT code, r²SCAN single point with density of states (6 atoms, 704 k-points, 4,275-point k-mesh for the density of states, spin-polarised): 86 s on 16 vCPUs (Intel Xeon)."]}}